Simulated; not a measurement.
{"formula": "Cd5TeS4", "space_group": "R3m", "property": "electric field gradients and quadrupole couplings", "method": {"name": "r²SCAN+rVV10", "program": "dft", "known_error": "In our tests on 74 crystals, 83 quadrupole couplings of various elements lay typically 10% from the measured ones, and within 25% four times in five, though small ones can be far off."}, "notes": ["The gradients are for atoms at rest. Vzz is the tensor's principal value of largest size. A coupling is the size of eQVzz/h, for the isotope's tabulated quadrupole moment Q (Stone, IAEA, INDC(NDS)-0833, 2021). A site's number counts its element's sites in the structure's order.", "Spin–orbit coupling is left out, which can move the gradients at and beside Te. In our tests it moved some heavy elements' by next to nothing, and Bi's in Bi₂Se₃ by over half.", "The remaining notes are on the crystal's structure and ground state.", "With spin–orbit coupling a gap in r²SCAN+rVV10 is usually too narrow, so it needn't be nearer the real one than the gap without."], "caution": "The crystal's structure or ground state is in some doubt; see the notes after the results.", "structure": {"cell": {"a": 4.226, "c": 51.896}, "sites": [["Cd", "3a", 0, 0, 0], ["Cd", "3a", 0, 0, 0.1909], ["Cd", "3a", 0, 0, 0.3966], ["Cd", "3a", 0, 0, 0.5883], ["Cd", "3a", 0, 0, 0.7938], ["Te", "3a", 0, 0, 0.6425], ["S", "3a", 0, 0, 0.0485], ["S", "3a", 0, 0, 0.2399], ["S", "3a", 0, 0, 0.4456], ["S", "3a", 0, 0, 0.8427]], "relaxed_in": "r²SCAN+rVV10", "starting_structure": "a calculated one from the Alexandria database"}, "values": {"sites": {"Cd1": {"Vzz_1e21_V_per_m2": -2.12, "asymmetry": 0.0}, "Cd2": {"Vzz_1e21_V_per_m2": -0.3, "asymmetry": 0.0}, "Cd3": {"Vzz_1e21_V_per_m2": -0.33, "asymmetry": 0.0}, "Cd4": {"Vzz_1e21_V_per_m2": 2.26, "asymmetry": 0.0}, "Cd5": {"Vzz_1e21_V_per_m2": -0.36, "asymmetry": 0.0}, "Te": {"Vzz_1e21_V_per_m2": 17.7, "asymmetry": 0.0}, "S1": {"Vzz_1e21_V_per_m2": -0.67, "asymmetry": 0.0, "Vzz_axis": "along c (towards a neighbouring Cd)", "isotope": "33S", "quadrupole_coupling_size_MHz": 1.12, "highest_NQR_line_MHz": 0.56}, "S2": {"Vzz_1e21_V_per_m2": -1.13, "asymmetry": 0.0, "Vzz_axis": "along c (towards a neighbouring Cd)", "isotope": "33S", "quadrupole_coupling_size_MHz": 1.9, "highest_NQR_line_MHz": 0.952}, "S3": {"Vzz_1e21_V_per_m2": -1.12, "asymmetry": 0.0, "Vzz_axis": "along c (towards a neighbouring Cd)", "isotope": "33S", "quadrupole_coupling_size_MHz": 1.88, "highest_NQR_line_MHz": 0.938}, "S4": {"Vzz_1e21_V_per_m2": -1.11, "asymmetry": 0.0, "Vzz_axis": "along c (towards a neighbouring Cd)", "isotope": "33S", "quadrupole_coupling_size_MHz": 1.86, "highest_NQR_line_MHz": 0.931}}}, "ground_state": {"method": "r²SCAN+rVV10", "program": "dft", "energy_above_hull_meV_per_atom": 33, "magnetic_order": "none"}, "notes_on_the_results": {"notes": ["By Löwdin's projections, S2's p orbital along the axis of Vzz holds 1.75 electrons, and the two across it 1.74 each on average; S3's p orbital along the axis of Vzz holds 1.76 electrons, and the two across it 1.74 each on average; S4's p orbital along the axis of Vzz holds 1.76 electrons, and the two across it 1.74 each on average. These counts move charge from anions to cations, so they compare only between sites with like neighbours, and to about 0.03 electron. In our tests an imbalance of under 0.2 electron followed the gradient poorly.", "The remaining notes are on the crystal's structure and ground state.", "Another structure of this formula, one from the Materials Project in space group I-4m2, lies 10 meV per atom below the crystal.", "In r²SCAN+rVV10, a gap as narrow as this crystal's is often half the real one, or less."]}, "run_times": {"this_property": ["r²SCAN+rVV10 single point with electric field gradients (10 atoms, 169 k-points): 18 s on 4 vCPUs (AMD EPYC).", "r²SCAN+rVV10 single point (10 atoms, 169 k-points): 28 s on 4 vCPUs (AMD EPYC).", "Together these used 3.1 vCPU-minutes."]}}